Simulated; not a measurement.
{"material": "amorphous HfAl₂O₅", "defect": "Cu in place of Hf", "method": "These results are calculated by density functional theory, in the hybrid HSE06 unless a key names another functional. The film is modelled by 6 periodic cells, with no surface, which were chosen from 8 for a low energy and a wide gap. First the learned potential PET-MAD-S 1.6 quenched them from the melt at about 70 K/ps, with springs to keep hot anions from pairing. r²SCAN then aged each by keeping whichever of over 100 local disturbances lowered it, and r²SCAN+rVV10 relaxed it to zero stress. Plain r²SCAN then relaxed its atoms once more. Each site is a random Hf atom of a cell. The film only relaxes about the defect, and isn't melted or annealed with it, so an impurity that was there during growth may be bonded otherwise. Our plane-wave PAW DFT code relaxed each charge at fixed volume and spin, first in r²SCAN (500 eV) from distorted starts and from the neighbouring charges' structures, and then in HSE06 (450 eV) from the best of those, at the k-point (¼, ¼, ¼), with Γ too for the band edges. Spin–orbit coupling and zero-point motion are left out. Charged cells have Kumagai and Oba's correction, and vertical levels that of Gake et al., both in our own code, with the film's dielectric constants from perturbation theory in r²SCAN, at Γ in one to three of its cells.", "known_error": "In our tests, mostly on vacancies, H and main-group guests in oxides and nitrides, a site's thermodynamic level in HSE06 moved by 0.05 eV in VASP at the same structures (root mean square), by 0.2 in a cell four times as large, and by 0.2 with 60% more starts, which moved a mean of six sites by 0.1. Most hardly moved, and a few by 1 eV or more. Those starts moved HSE06's vertical levels by 0.4 eV, and formation energies in both HSE06 and r²SCAN by 0.2, apart from two sites in Si₃N₄. Where we compared them, HSE06's gaps of such cells lay from about 1.5 eV under measured ones (SiO₂ and AlN) to about 1 over (Nb₂O₅), so whether a level near an edge is in a real film's gap isn't settled.", "check_against_measurements": "In HSE06, eleven vertical levels in amorphous oxides were 0.9 eV from measured absorption, photoemission and detrapping energies (root mean square), which misses our bar of 0.6, though an absorption also has the attraction that these leave out. The error in a change was 1.2 eV, against 2.1 for predicting none. HSE06's thermodynamic levels in two silicate glasses failed against redox potentials in melts: under 80% of pairs were in order, and changes were worse than predicting none. A melt compensates each charge and these cells don't, and the errors follow the defect's charge, by about 1 eV for each unit.", "definitions": "A level is the Fermi level at which two relaxed charges are equal in energy, whatever barrier lies between them. A vertical level keeps the atoms of its first charge, and has no attraction between electron and hole. Each method's edges are its own highest filled and lowest empty levels of the same cell with nothing added. They can be tail states, and they and the film's own traps can lie on the miscoordinated atoms that a fast quench leaves. U is the level at which a charge gains an electron less that at which it loses one. It is given only at sites where every carrier is on or beside the defect, and the spin on the Cu changes in both steps with no bond between anions made or broken, so its mean needn't be the difference of the mean levels. A carrier counts as spread if under about half of it lies in a sphere of 15 atoms' volume. So small a cell can't hold a shallow, hydrogen-like state. A state with no unpaired electron is spin-restricted. Each method has its own state of each charge, which is the lowest that it found, except that one with a spread carrier has to be 0.7 eV lower to count, and one with a carrier trapped elsewhere 0.5 eV. Charges that weren't tried can be lower, as the film itself can trap further carriers. A bond is any contact within 0.45 Å of the covalent radii's sum that no third atom bridges at over 80°. Formation energies have the Fermi level at the method's own valence edge, and exchange atoms with fcc Cu and hcp Hf. They leave out what the glass itself gained, where undoing the defect shows a gain. If the Cu held all the change, its formal valence would be the charge plus 4. An atom's spin or share is that in its Voronoi cell.", "charges_tried": ["0", "−1", "−2", "−3"], "site": "5 of 6", "place_angstrom": [8.8, 5.41, 2.33], "bonds_of_the_Hf_that_was_there_in_r2scan": "O at 1.89, O at 2.01, O at 2.02, O at 2.05, O at 2.14 Å", "the_host_cells_atoms_by_number_of_bonds_in_r2scan": {"Al": {"4": 15, "5": 12, "6": 1}, "Hf": {"5": 1, "6": 10, "7": 3}, "O": {"2": 6, "3": 56, "4": 8}}, "structure_before_relaxing_made_from_the_r2scan_host": {"lattice_angstrom": [[10.618, 0.159, -0.004], [0.159, 11.308, 0.23], [-0.005, 0.229, 10.898]], "positions_angstrom": {"Al1": [0.99, 9.96, 5.15], "Al2": [2.52, 11.26, 3.13], "Al3": [4.6, 9.72, 4.42], "Al4": [9.24, 10.96, 9.61], "Al5": [4.25, 2.27, 3.97], "Al6": [3.45, 5.4, 7.94], "Al7": [0.37, 10.29, 1.71], "Al8": [7.95, 9.86, 1.03], "Al9": [1.33, 5.86, 6.26], "Al10": [2.02, 4.98, 10.68], "Al11": [8.77, 0.58, 6.3], "Al12": [4.76, 6.37, 10.6], "Al13": [8.96, 1.45, 0.62], "Al14": [5.3, 5.09, 2.77], "Al15": [1.32, 0.73, 10.4], "Al16": [6.18, 1.04, 2.01], "Al17": [0.28, 8.64, 10.12], "Al18": [4.34, 3.21, 1.13], "Al19": [1.11, 1.17, 5.49], "Al20": [1.08, 3.37, 8.15], "Al21": [9.32, 8.65, 3.55], "Al22": [3.36, 9.65, 9.55], "Al23": [10.14, 5.83, 8.77], "Al24": [3.46, 7.29, 4.1], "Al25": [6.49, 0.38, 4.96], "Al26": [2.28, 7.64, 0.85], "Al27": [2.99, 8.5, 6.92], "Al28": [2.62, 1.19, 8.22], "Hf29": [7.99, 7.47, 10.2], "Hf30": [9.93, 8.75, 7.07], "Hf31": [6.82, 5.94, 7.63], "Hf32": [9.13, 1.92, 3.62], "Hf33": [6.51, 9.34, 7.4], "Hf34": [1.32, 2.82, 2.35], "Hf35": [6.52, 7.05, 4.59], "Hf36": [5.72, 0.67, 9.84], "Hf37": [5.57, 2.73, 7.17], "Hf38": [8.48, 2.88, 8.6], "Hf39": [5.12, 9.12, 1.51], "Hf40": [1.18, 5.87, 3.1], "Hf41": [9.1, 4.32, 5.71], "O42": [9.84, 7.03, 2.91], "O43": [-0.4, 8.75, 5.03], "O44": [10.76, 5.18, 5.09], "O45": [4.16, 9.29, 8.01], "O46": [4.97, 4.94, 0.99], "O47": [6.89, 5.74, 3.03], "O48": [3.45, 5.52, 9.72], "O49": [10.42, 11.64, 10.9], "O50": [6.49, 10.65, 1.79], "O51": [8.18, 5.79, 0.59], "O52": [8.33, 10.14, 6.82], "O53": [2.52, 7.51, 2.63], "O54": [5.89, 7.5, 6.52], "O55": [1.64, 2.17, 9.41], "O56": [6.76, 1.24, 6.45], "O57": [10.59, 6.75, 7.27], "O58": [5.05, 4.78, 7.62], "O59": [10.23, 1.65, 1.87], "O60": [4.64, 5.96, 4.13], "O61": [2.31, 4.28, 3.22], "O62": [3.49, 8.68, 5.24], "O63": [6.07, 6.77, 9.51], "O64": [2.81, 6.82, 7.22], "O65": [4.97, 3.37, 2.82], "O66": [10.62, 11.42, 5.97], "O67": [7.7, 8.43, 4.06], "O68": [5.77, 10.23, 5.6], "O69": [8.99, 0.97, 8.14], "O70": [7.84, 5.96, 5.76], "O71": [7.95, 7.96, 8.06], "O72": [8.13, 0.37, 4.42], "O73": [9.1, 2.97, 10.39], "O74": [4.14, 7.57, 0.55], "O75": [10.39, 9.83, 8.73], "O76": [0.83, 8.78, 0.91], "O77": [2.26, -0.05, 4.84], "O78": [2.14, 8.4, 9.92], "O79": [8.38, 5.52, 8.87], "O80": [8.55, 3.84, 3.77], "O81": [9.14, 2.3, 5.74], "O82": [1.06, 10.2, 3.36], "O83": [5.16, 8.28, 3.45], "O84": [6.88, 8.38, 0.8], "O85": [0.81, 4.68, 9.48], "O86": [9.29, 9.92, 2.24], "O87": [1.63, 1.9, 6.98], "O88": [1.64, 6.0, 0.91], "O89": [4.33, 1.43, 8.38], "O90": [7.76, 1.75, 1.97], "O91": [5.18, 1.71, 0.68], "O92": [10.57, 4.48, 2.12], "O93": [4.48, 10.43, 10.74], "O94": [1.75, 0.12, 1.15], "O95": [4.0, 10.35, 2.89], "O96": [7.82, 0.41, 10.65], "O97": [10.08, 7.26, 9.83], "O98": [0.55, 2.11, 4.11], "O99": [2.31, 11.07, 9.36], "O100": [10.04, 3.94, 7.63], "O101": [2.12, 4.47, 7.22], "O102": [8.93, 9.39, 10.57], "O103": [7.35, 3.9, 7.08], "O104": [2.63, 3.32, 0.68], "O105": [5.53, 1.03, 3.66], "O106": [4.38, 2.61, 5.63], "O107": [2.01, 6.57, 4.81], "O108": [2.95, 1.66, 2.95], "O109": [6.58, 10.49, 9.0], "O110": [6.56, 2.34, 9.05], "O111": [1.36, 9.09, 6.71], "Cu112": [8.8, 5.41, 2.33]}}, "gap_in_hse06_ev": 5.74, "gap_in_r2scan_ev": 4.64, "levels": [{"charges": "0/−1", "above_valence_edge_in_hse06_ev": 1.2, "below_conduction_edge_in_hse06_ev": 4.54, "above_valence_edge_in_r2scan_ev": 0.48}, {"charges": "−1/−2", "above_valence_edge_in_hse06_ev": 1.89, "below_conduction_edge_in_hse06_ev": 3.85, "above_valence_edge_in_r2scan_ev": 1.5, "notes_on_hse06": ["Here the spin changes on the atoms beside the Cu, and hardly on the Cu itself."]}, {"charges": "−2/−3", "above_valence_edge_in_hse06_ev": 5.03, "below_conduction_edge_in_hse06_ev": 0.71, "above_valence_edge_in_r2scan_ev": 4.05}], "vertical_levels": [{"from_charge": "0", "to_charge": "−1", "above_valence_edge_in_hse06_ev": 2.7, "below_conduction_edge_in_hse06_ev": 3.05}, {"from_charge": "−1", "to_charge": "0", "above_valence_edge_in_hse06_ev": 0.07, "below_conduction_edge_in_hse06_ev": 5.67}, {"from_charge": "−1", "to_charge": "−2", "above_valence_edge_in_hse06_ev": 3.47, "below_conduction_edge_in_hse06_ev": 2.27}, {"from_charge": "−2", "to_charge": "−1", "above_valence_edge_in_hse06_ev": 0.69, "below_conduction_edge_in_hse06_ev": 5.05}, {"from_charge": "−2", "to_charge": "−3", "above_valence_edge_in_hse06_ev": 6.02, "below_conduction_edge_in_hse06_ev": -0.28, "notes_on_hse06": ["Here it lies within the conduction band."]}, {"from_charge": "−3", "to_charge": "−2", "above_valence_edge_in_hse06_ev": 3.81, "below_conduction_edge_in_hse06_ev": 1.94}], "states_in_hse06": [{"charge": "0", "unpaired_electrons": 1, "carriers": "on or beside the defect", "lowest_of_the_charges_tried_at_fermi_levels": "below 1.20 eV", "formation_energy_in_r2scan_ev": 10.83, "bonds_of_the_added_Cu": "O at 1.79, O at 1.81, O at 1.82, O at 1.84 Å", "atoms_with_most_spin": [{"atom": "O51", "spin": 0.92, "from_the_added_atom_angstrom": 1.8, "bonds": "Cu at 1.82, Hf at 2.14 Å"}], "other_minima": [{"uncorrected_energy_over_this_in_hse06_ev": -0.19, "unpaired_electrons": 3, "carriers": "some trapped elsewhere in the film"}, {"uncorrected_energy_over_this_in_hse06_ev": 0.06, "unpaired_electrons": 1}, {"uncorrected_energy_over_this_in_hse06_ev": 0.27, "unpaired_electrons": 3}, {"uncorrected_energy_over_this_in_hse06_ev": 0.63, "unpaired_electrons": 3}], "unpaired_electrons_tried_in_either_method": [1, 3], "starts": {"HSE06": 6, "r²SCAN": 22}, "largest_force_ev_per_angstrom": 0.026, "relaxed_positions_of_atoms_that_moved_over_0.15_angstrom": {"Hf40": [1.02, 5.96, 3.09], "O42": [9.98, 7.17, 2.98], "O47": [7.03, 5.65, 2.93], "O51": [8.37, 5.86, 0.86], "O60": [4.76, 5.95, 4.02], "O92": [10.4, 4.5, 2.18], "Cu112": [8.68, 4.99, 2.43]}}, {"charge": "−1", "unpaired_electrons": 2, "carriers": "on or beside the defect", "lowest_of_the_charges_tried_at_fermi_levels": "above 1.20 eV and below 1.89 eV", "formation_energy_in_r2scan_ev": 11.32, "correction_included_in_hse06_ev": 0.31, "bonds_of_the_added_Cu": "O at 1.88, O at 1.92, O at 1.93, O at 1.97 Å", "atoms_with_most_spin": [{"atom": "O51", "spin": 0.94, "from_the_added_atom_angstrom": 1.9, "bonds": "Cu at 1.88, Hf at 2.07 Å"}, {"atom": "Cu112", "spin": 0.75}], "other_minima": [{"uncorrected_energy_over_this_in_hse06_ev": 0.11, "unpaired_electrons": 0}], "unpaired_electrons_tried_in_either_method": [0, 2], "starts": {"HSE06": 2, "r²SCAN": 15}, "largest_force_ev_per_angstrom": 0.042, "relaxed_positions_of_atoms_that_moved_over_0.15_angstrom": {"Al7": [0.28, 10.47, 1.78], "Al24": [3.37, 7.32, 3.95], "Hf34": [1.32, 2.68, 2.27], "Hf39": [4.98, 9.06, 1.54], "Hf40": [0.75, 5.61, 3.1], "O42": [9.97, 7.12, 2.84], "O50": [6.39, 10.69, 1.62], "O53": [3.15, 8.04, 2.36], "O59": [10.11, 1.21, 1.93], "O60": [4.63, 6.11, 3.94], "O61": [2.16, 4.14, 3.17], "O64": [2.84, 6.77, 7.0], "O67": [7.91, 8.38, 4.32], "O74": [4.13, 7.7, 0.16], "O76": [0.84, 8.93, 0.93], "O80": [8.46, 3.76, 3.88], "O83": [5.53, 8.48, 3.44], "O88": [1.71, 6.07, 1.06], "O92": [10.39, 4.2, 2.11], "O94": [1.77, 0.33, 1.18], "O107": [1.89, 6.6, 4.54], "Cu112": [8.55, 4.88, 2.32]}}, {"charge": "−2", "unpaired_electrons": 1, "carriers": "on or beside the defect", "lowest_of_the_charges_tried_at_fermi_levels": "above 1.89 eV and below 5.03 eV", "formation_energy_in_r2scan_ev": 12.82, "correction_included_in_hse06_ev": 0.85, "bonds_of_the_added_Cu": "O at 1.83, O at 1.93, O at 1.94, O at 2.04 Å", "atoms_with_most_spin": [{"atom": "Cu112", "spin": 0.74}], "unpaired_electrons_tried_in_either_method": [1], "starts": {"HSE06": 1, "r²SCAN": 15}, "largest_force_ev_per_angstrom": 0.032, "relaxed_positions_of_atoms_that_moved_over_0.15_angstrom": {"Al7": [0.27, 10.46, 1.79], "Al24": [3.36, 7.33, 3.94], "Hf29": [8.02, 7.35, 10.34], "Hf40": [0.74, 5.61, 3.08], "O42": [10.04, 7.18, 2.88], "O50": [6.39, 10.71, 1.64], "O51": [8.27, 5.84, 0.73], "O53": [3.14, 8.02, 2.33], "O59": [10.11, 1.2, 1.93], "O60": [4.6, 6.1, 3.95], "O61": [2.19, 4.15, 3.17], "O64": [2.84, 6.76, 6.99], "O67": [7.88, 8.38, 4.3], "O74": [4.12, 7.74, 0.11], "O76": [0.83, 8.94, 0.93], "O83": [5.49, 8.46, 3.45], "O88": [1.7, 6.07, 1.04], "O92": [10.42, 4.2, 2.11], "O94": [1.76, 0.31, 1.18], "O107": [1.89, 6.6, 4.53], "Cu112": [8.51, 4.91, 2.29]}}, {"charge": "−3", "unpaired_electrons": 0, "carriers": "on or beside the defect", "lowest_of_the_charges_tried_at_fermi_levels": "above 5.03 eV", "formation_energy_in_r2scan_ev": 16.87, "correction_included_in_hse06_ev": 1.76, "bonds_of_the_added_Cu": "O at 1.88, O at 2.06, O at 2.12, O at 2.13 Å", "unpaired_electrons_tried_in_either_method": [0, 2], "starts": {"HSE06": 2, "r²SCAN": 14}, "largest_force_ev_per_angstrom": 0.024, "relaxed_positions_of_atoms_that_moved_over_0.15_angstrom": {"Al7": [0.26, 10.48, 1.81], "Al12": [4.74, 6.45, 10.47], "Al22": [3.37, 9.51, 9.61], "Al24": [3.29, 7.31, 3.94], "Hf34": [1.41, 2.68, 2.27], "Hf39": [4.97, 9.09, 1.53], "Hf40": [0.67, 5.54, 3.08], "O42": [10.12, 7.23, 2.85], "O46": [4.91, 5.08, 0.92], "O50": [6.37, 10.75, 1.6], "O53": [3.14, 8.04, 2.34], "O59": [10.1, 1.15, 1.93], "O60": [4.55, 6.12, 3.96], "O64": [2.84, 6.75, 6.98], "O67": [7.92, 8.39, 4.33], "O74": [4.11, 7.77, 0.11], "O76": [0.84, 8.97, 0.93], "O78": [1.98, 8.4, 9.91], "O80": [8.44, 3.72, 3.88], "O83": [5.54, 8.51, 3.43], "O88": [1.7, 6.07, 1.04], "O92": [10.52, 4.1, 2.06], "O94": [1.78, 0.35, 1.2], "O95": [4.07, 10.45, 2.98], "O98": [0.55, 1.95, 4.03], "O107": [1.83, 6.59, 4.53], "Cu112": [8.51, 4.78, 2.12]}}]}